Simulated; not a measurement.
{"formula": "C17H13BrO2Se", "space_group": "P-1", "property": "effective masses", "method": {"name": "r²SCAN+rVV10 without spin–orbit coupling or phonons, as the bare bands' conductivity masses, averaged over each edge's carriers at 300 K", "program": "The DFT code and BoltzTraP2 26.3.1"}, "notes": ["A carrier's mass is the harmonic mean over directions.", "The distance to the next band is the least at one k-point, among the states within 0.1 eV of the edge.", "Values are capped at 50 mₑ. A heavier mass is only rough, and the interpolation's noise can make it far too light.", "Coordinates of k are in the reciprocal axes of the conventional cell.", "The remaining notes are on the crystal's structure and ground state.", "In a crystal of molecules, the gap in r²SCAN+rVV10 was typically 35 to 45% narrower than by G₀W₀ in our tests."], "caution": "Some of these results are doubtful; see the notes after them.", "values": {"electron_mass_mₑ": 2.2, "electron_masses_by_direction_mₑ": {"at 14° from a": 1.4, "at 2° from [101]": 2.2, "at 2° from the normal to the ac plane": 4.5}, "electron_density_of_states_mass_mₑ": 2.0, "effective_density_of_conduction_states_at_300_K_per_cm3": 6.9e+19, "conduction_bottom_at": "zone-boundary point k = (0, 0.5, −0.5)", "distance_to_the_next_conduction_band_eV": 0.07, "hole_mass_mₑ": 7.3, "hole_masses_by_direction_mₑ": {"along a": 2.9, "at 6° from [01−1]": 18, "at 18° from [111]": "over 50"}, "hole_density_of_states_mass_mₑ": 8.1, "effective_density_of_valence_states_at_300_K_per_cm3": 5.8e+20, "valence_top_at": "zone-boundary point k = (0.5, 0.5, −0.5)", "distance_to_the_next_valence_band_eV": 0.01}, "structure": {"cell": {"a": 4.88, "b": 11.208, "c": 13.772, "alpha": 108.5, "beta": 98.25, "gamma": 93.18}, "sites": [["C", "2i", -0.0017, 0.215, 0.482], ["C", "2i", 0.005, 0.8034, 0.7986], ["C", "2i", 0.042, 0.1782, 0.2997], ["C", "2i", 0.0655, 0.759, 0.609], ["C", "2i", 0.0681, 0.4507, 0.1935], ["C", "2i", 0.1166, 0.1285, 0.1202], ["C", "2i", 0.1665, 0.4703, 0.1099], ["C", "2i", 0.1732, 0.1216, 0.4882], ["C", "2i", 0.1819, 0.5254, 0.2947], ["C", "2i", 0.1992, 0.2365, 0.8333], ["C", "2i", 0.2253, 0.084, 0.3092], ["C", "2i", 0.2832, 0.0572, 0.4031], ["C", "2i", 0.2959, 0.0378, 0.131], ["C", "2i", 0.3489, 0.017, 0.2242], ["C", "2i", 0.3771, 0.5671, 0.1257], ["C", "2i", 0.3939, 0.6207, 0.3112], ["C", "2i", 0.4887, 0.6438, 0.2269], ["H", "2i", 0.0864, 0.7338, 0.4502], ["H", "2i", 0.054, 0.1513, 0.7987], ["H", "2i", 0.0698, 0.1461, 0.0468], ["H", "2i", 0.0744, 0.4099, 0.0321], ["H", "2i", 0.0859, 0.3159, 0.8687], ["H", "2i", 0.1083, 0.5101, 0.3609], ["H", "2i", 0.2159, 0.1027, 0.5609], ["H", "2i", 0.3607, 0.2241, 0.8921], ["H", "2i", 0.3861, 0.9831, 0.0656], ["H", "2i", 0.4167, 0.9836, 0.4053], ["H", "2i", 0.4418, 0.5859, 0.0596], ["H", "2i", 0.4882, 0.6789, 0.3894], ["H", "2i", 0.4846, 0.9472, 0.2349], ["O", "2i", 0.2765, 0.739, 0.9684], ["O", "2i", 0.3145, 0.2568, 0.7491], ["Se", "2i", 0.2437, 0.6822, 0.8399], ["Br", "2i", 0.3132, 0.6321, 0.6043]], "relaxed_in": "r²SCAN+rVV10", "starting_structure": "a measured one from the Crystallography Open Database"}, "ground_state": {"method": "r²SCAN+rVV10", "program": "dft", "energy_above_hull_meV_per_atom": 270, "magnetic_order": "none"}, "notes_on_the_results": {"notes": ["Holes, whose edge lies at the zone-boundary point k = (0.5, 0.5, −0.5): 2.88 mₑ along a, 18.3 at 6° from [01−1] and 110 at 18° from [111], with a harmonic mean of 7.30. Their density-of-states mass, with all bands and valleys, is 8.10 mₑ. At the edge's own wavevector, the next band lies 0.03 eV lower. Among the states within 0.1 eV of the edge, that vertical distance falls to about 0.01 eV.", "HSE06 puts the valence top at zone-boundary point k = (0.5, 0, 0), so the holes' masses may differ from these."], "on_the_method": {"known_error": "We have no test on crystals of molecules or on bands as narrow as its holes', whose masses depend strongly on the functional, and whose real carriers often hop as small polarons."}}, "run_times": {"this_property": ["r²SCAN+rVV10 single point with band energies, 6 runs (68 atoms, 16 k-points): from 8 s (bands at 1 k-point) to 47 s (bands at 320 k-points) on 16 vCPUs, summing to 3.1 min.", "BoltzTraP2, band interpolation and Boltzmann transport (68 atoms, 6 bands, 364 irreducible k-points): 6 s on 4 vCPUs (Intel Xeon).", "Together these used 50 vCPU-minutes."]}}